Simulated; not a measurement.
{"formula": "ScZr2Fe4Ge4", "space_group": "Immm", "property": "magnetic ground state among collinear orders", "method": {"name": "r²SCAN", "program": "dft", "known_error": "On metals of V to Ni other than oxides and halides in our tests, it told rightly whether a magnet has a net moment or is an antiferromagnet in 82 of 96, made strong magnets' net moments 14% too large on average, and gave moments to 13 of 22 that have no magnetic order. Its competing phases and elements may have used any of our builds. Put on one zero, their energies agreed within 0.13 meV per atom in nine of ten, but about one magnetic run in fifty ended in another state."}, "notes": ["The moments are spins alone, and a site's is that within a sphere whose radius is about 0.4 of its atom's shortest bond.", "r²SCAN puts the magnetic metals Cr, Fe and Co too low in energy beside many of their compounds, so one that has been made can seem unstable, most of all where that element is among its competing phases.", "Plain r²SCAN's moments in the antiferromagnetic metals that we tested were about right where the measured ones are large, but 1 to 2 μB too high where those are about 2 μB or less. Plain r²SCAN also gives moments, small or large, to many metals that have no magnetic order."], "caution": "Some of these results are doubtful; see the notes after them.", "values": {"magnetic_order": "antiferromagnetic", "kind_of_order_is_decided_in_this_method": true, "net_moment_μB_per_formula_unit": 0.0, "site_moments_μB": {"Zr": [0.12, -0.12], "Fe": [2.45, -2.45]}, "list_of_orders": [{"order": "the ground state's order (spins opposed in none of the Fe–Fe pairs at 2.53 Å, half at 2.88 Å, all at 4.18 Å and all at 4.64 Å)", "energy_meV_per_magnetic_atom": -35}, {"order": "spins opposed in none of the Fe–Fe pairs at 2.53 Å, half at 2.88 Å, all at 4.18 Å and none at 4.64 Å", "energy_meV_per_magnetic_atom": -30}, {"order": "parallel spins", "energy_meV_per_magnetic_atom": 0}, {"order": "spins opposed in none of the Fe–Fe pairs at 2.53 Å, none at 2.88 Å, none at 4.18 Å and all at 4.64 Å", "energy_meV_per_magnetic_atom": 5.7}, {"order": "spins opposed in all of the Fe–Fe pairs at 2.53 Å, none at 2.88 Å, all at 4.18 Å and all at 4.64 Å", "energy_meV_per_magnetic_atom": 99}]}, "structure": {"cell": {"a": 4.007, "b": 6.645, "c": 13.027}, "sites": [["Sc", "2a", 0, 0, 0], ["Zr", "4j", 0.5, 0, 0.3725], ["Fe", "8l", 0, 0.3158, 0.3246], ["Ge", "4h", 0, 0.1959, 0.5], ["Ge", "4i", 0, 0, 0.2198]], "relaxed_in": "r²SCAN", "starting_structure": "a calculated one from the Open Quantum Materials Database"}, "ground_state": {"method": "r²SCAN", "program": "dft", "energy_above_hull_meV_per_atom": 24}, "notes_on_the_results": {"notes": ["By their coarse meshes of k-points, the list's energies can be several meV off.", "Spins are parallel out to 2.45 Å, and opposed in half of the Fe–Fe pairs at 2.92 Å and in all at 4.01 Å.", "This is the lowest state found from 17 collinear starts. The list's distances and energies, per Fe, are from rougher runs with fewer k-points, on the structure relaxed from parallel spins. With the two compared states relaxed and with the full k-points, this state lies 49 meV per Fe below parallel spins. The list leaves out further states, from +16.1 up.", "In its magnetic order, a distortion strains the crystal by up to 0.2% and shifts atoms by up to 0.02 Å, which is averaged out in the structure that is given."]}}